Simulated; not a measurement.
{"material": "amorphous SiO₂/largely crystalline HfO₂ with an oxide layer of 75% Gd and 25% Be", "family": "dipole layers between amorphous silica and largely crystalline hafnia", "design": {"dopant": "Be", "codopant": "Gd", "share": 75}, "added_cations_1e14_per_cm2": {"Be": 1.81, "Gd": 5.44}, "method": "Learned potentials made this structure. NEP89 quenched the two films, and PET-MAD relaxed them, and then, with every mass set to 25 u, melted the middle of the stack at 5000 K, held it at 3200 K for 4.5 ps, cooled it to 1400 K in 9 ps and then to 100 K, and relaxed it. r²SCAN in VASP at 420 eV (PAW, Γ point, dipole correction) then relaxed it for up to 12 steps, towards 0.12 eV/Å. Atoms tagged 0 stayed where the potentials put them, and those tagged 2 moved as one body. A threshold shift is the vacuum step of a blank, which is the same stack with a layer of HfO₂, less this stack's. The learned potential is poor for open 4f shells, so it melted Y in place of Gd, and only the DFT relaxation tells the two apart. There Gd is trivalent, with its 4f electrons held in the core, so their levels are left out of the gap. Our DFT code has no PAW file of Eu, Gd or Yb with 4f in the core, so VASP calculated these cells. The undoped ones are our DFT code's.", "check_against_measurements": "This method missed its check: for six elements, differences between mean shifts were 0.32 V off, where 0.25 was allowed and predicting no change gives 0.44. That supports a large change's direction, and not its size. The other quantities are unchecked. No measured shift was compared for Be. Measured with Gd alone, in other stacks: about −0.35 V from a cap of unknown dose, though +0.11 V without the gate's silicon overlayer (Caraveo-Frescas et al., Applied Physics Letters, 2012).", "limits": "There is no silicon channel, gate metal or fixed charge, and the layer was put at the interface by hand. The potentials have no explicit long-range electrostatics. PET-MAD's energies favour large dipoles more than r²SCAN's do, so it probably exaggerates differences between layers. The slab's free faces can set its gap. The melt's height is fixed by an assumed volume for each oxide, which the added thickness mostly repeats.", "note": "This is one small glass. Its step scatters from glass to glass by 0.6 to 1.2 V, depending on the layer, so only the mean of many is a prediction. A state's shares are of its weight inside VASP's PAW spheres, and another division would give other shares.", "zero_of_the_shifts": "The blank only adds HfO₂ to HfO₂, which should shift nothing, yet its vacuum step lies 0.26 ± 0.05 V from that of the stack with no layer, for an unknown cause. So the zero of these shifts is unsure by about that much, and those from the blank were mostly more negative than the measured ones.", "threshold_shift_of_all_cells_V": {"mean": -0.339, "standard_error": 0.062, "cells": 125, "mean_from_the_stack_with_no_layer": -0.072}, "r2SCAN": {"vacuum_step_hafnia_less_silica_eV": -1.933, "slab_gap_eV": 3.61, "highest_filled_state_shares": {"O": 0.97, "Si": 0.01, "Hf": 0.0, "Be": 0.0, "Gd": 0.01}, "lowest_empty_state_shares": {"O": 0.14, "Si": 0.01, "Hf": 0.44, "Be": 0.0, "Gd": 0.41}, "threshold_shift_V": 0.078, "largest_force_left_eV_per_angstrom": 0.569, "dopants": {"Be": {"effective_coordination_number": 3.36, "oxygen_bond_angstrom": 1.59, "share_of_its_oxygens_on_Si": 1.0, "share_of_its_oxygens_on_Hf": 0.14}, "Gd": {"effective_coordination_number": 5.43, "oxygen_bond_angstrom": 2.306, "share_of_its_oxygens_on_Si": 0.54, "share_of_its_oxygens_on_Hf": 0.69}}, "Si_O_Si_bridges": 39, "oxygens_on_one_Si": 19, "O_O_bonds": 0}, "structure_from_the_learned_potentials": {"cell_angstrom": [10.5, 10.5, 29.0], "elements": "O O O O O O O O O O Si O O Si O Si O Si Si Si O O Si O Si Si O O O O O O O O O Si Si Si Si O O O O Si Si Si Si O O O O O O Si O Si Si Si O Si Si O O O Si O O O O O O O Hf O O Hf O O O Hf Hf O Hf O Hf Hf Hf Hf O Hf O O Hf O O O Hf Hf Hf O O O O O O O O O O O O Hf Hf O Hf Hf O O O Hf O O Hf O O O O O Hf O O O O O O Hf O O Hf O O O O Hf O O Be Gd O Gd O O O Be Gd Gd Gd O O O O Gd O", "tags": "0000001010011001100101110011100000010111111100110101001010111010101111111112112222111122112121221122222111122212112212111111212121221221221122221111111111111111111", "positions_angstrom": [[5.554, 1.892, 6.341], [6.562, 4.452, 5.833], [10.26, 9.547, 7.778], [0.335, 1.472, 8.897], [4.855, 10.169, 7.705], [3.696, 0.195, 5.365], [9.625, 5.21, 14.859], [0.95, 10.071, 5.451], [0.389, 8.668, 11.894], [6.982, 8.707, 7.806], [5.445, 3.518, 6.635], [6.065, 6.53, 12.778], [4.771, 0.966, 11.564], [2.313, 3.588, 6.269], [0.058, 5.784, 8.044], [3.489, 7.25, 9.847], [9.205, 2.659, 14.485], [0.138, 5.9, 6.429], [1.889, 1.726, 8.501], [8.844, 5.269, 16.307], [4.656, 7.613, 8.61], [2.042, 6.687, 9.345], [2.954, 6.205, 16.189], [8.26, 3.944, 9.794], [2.177, 0.62, 5.825], [10.296, 10.442, 9.107], [8.92, 4.318, 12.461], [2.49, 8.203, 13.525], [7.119, 0.277, 12.504], [8.821, 9.131, 5.748], [3.919, 3.954, 6.177], [5.776, 3.847, 8.225], [0.394, 7.495, 6.08], [2.238, 0.575, 7.433], [6.264, 9.827, 5.565], [5.856, 10.215, 11.523], [7.304, 8.705, 6.193], [3.203, 1.311, 11.34], [0.444, 6.331, 9.482], [1.505, 6.992, 16.118], [9.152, 10.023, 10.183], [6.288, 5.372, 10.35], [3.109, 8.568, 10.702], [9.86, 3.979, 13.791], [7.601, 5.665, 6.275], [6.919, 4.729, 9.029], [7.755, 10.009, 13.903], [5.43, 8.852, 12.218], [7.612, 5.646, 7.897], [4.026, 6.183, 10.937], [9.173, 5.46, 5.828], [10.473, 2.749, 11.201], [2.057, 3.175, 7.816], [10.387, 9.056, 6.236], [1.159, 9.819, 9.778], [5.102, 0.3, 6.221], [5.372, 5.616, 11.673], [5.566, 8.991, 8.571], [0.077, 5.19, 10.562], [1.76, 9.332, 11.179], [9.487, 4.003, 10.904], [7.103, 7.134, 5.738], [4.919, 4.272, 12.54], [1.957, 2.213, 5.402], [9.432, 8.577, 10.972], [1.336, 4.87, 5.919], [6.008, 9.75, 9.958], [8.22, 8.122, 11.867], [2.692, 2.601, 12.236], [9.936, 7.551, 9.818], [2.873, 1.65, 9.796], [6.955, 8.64, 14.158], [2.77, 0.445, 16.052], [1.347, 1.876, 15.772], [8.232, 7.026, 19.922], [1.245, 7.247, 22.103], [4.226, 7.266, 16.231], [6.577, 1.955, 17.888], [8.245, 5.882, 23.579], [9.995, 4.582, 23.208], [4.747, 1.998, 22.106], [4.747, 5.879, 23.575], [10.097, 5.785, 19.509], [8.264, 1.783, 19.92], [3.519, 3.785, 13.823], [8.179, 8.221, 18.144], [6.493, 9.831, 23.205], [6.498, 4.586, 23.206], [8.085, 4.529, 19.467], [6.443, 0.386, 19.431], [6.494, 8.359, 21.813], [2.267, 0.146, 11.978], [1.244, 1.997, 22.107], [1.241, 6.872, 20.129], [1.244, 8.687, 23.628], [8.243, 0.629, 23.582], [4.747, 8.266, 18.212], [9.961, 0.352, 19.419], [9.993, 9.833, 23.206], [2.996, 3.108, 21.822], [9.995, 3.109, 21.82], [8.242, 8.688, 23.625], [4.748, 3.439, 23.632], [1.257, 1.728, 19.844], [8.243, 9.75, 19.673], [4.718, 7.027, 19.992], [6.38, 7.003, 18.074], [4.742, 0.629, 23.578], [9.995, 8.358, 21.816], [2.995, 8.36, 21.816], [1.175, 9.649, 15.862], [8.244, 7.247, 22.101], [2.908, 5.749, 19.496], [10.167, 7.34, 18.286], [4.744, 7.247, 22.101], [2.996, 4.582, 23.208], [1.25, 4.526, 19.381], [1.246, 5.878, 23.576], [2.828, 7.344, 18.315], [6.43, 5.756, 19.592], [3.116, 5.436, 14.732], [4.127, 10.431, 14.841], [1.188, 8.508, 17.683], [2.97, 4.904, 17.28], [8.246, 3.44, 23.632], [4.7, 9.72, 19.684], [9.992, 5.83, 21.62], [4.828, 4.587, 19.205], [8.245, 1.996, 22.108], [4.728, 1.727, 19.904], [1.244, 3.436, 23.635], [2.987, 0.581, 21.621], [7.617, 4.075, 16.369], [2.995, 5.832, 21.622], [9.991, 0.58, 21.622], [3.032, 0.499, 19.474], [4.744, 8.687, 23.629], [6.492, 0.581, 21.622], [8.256, 3.002, 18.245], [3.105, 1.792, 17.743], [1.242, 0.628, 23.58], [6.497, 5.831, 21.618], [6.498, 3.109, 21.818], [2.993, 9.834, 23.206], [9.807, 4.58, 17.516], [8.438, 6.772, 16.576], [1.126, 2.988, 12.147], [6.97, 2.638, 14.587], [9.671, 9.695, 17.541], [4.746, 3.167, 17.608], [9.843, 1.813, 17.82], [3.17, 9.739, 17.642], [4.738, 2.992, 15.185], [6.839, 7.9, 12.669], [0.636, 8.098, 14.239], [4.506, 8.387, 14.167], [1.218, 3.083, 17.754], [9.386, 9.79, 14.065], [1.206, 9.748, 19.33], [0.943, 3.847, 13.434], [7.527, 0.68, 15.074], [9.906, 0.699, 15.712], [6.462, 9.498, 17.865]]}, "structure_after_r2SCAN": {"cell_angstrom": [10.5, 10.5, 29.0], "elements": "O O O O O O O O O O Si O O Si O Si O Si Si Si O O Si O Si Si O O O O O O O O O Si Si Si Si O O O O Si Si Si Si O O O O O O Si O Si Si Si O Si Si O O O Si O O O O O O O Hf O O Hf O O O Hf Hf O Hf O Hf Hf Hf Hf O Hf O O Hf O O O Hf Hf Hf O O O O O O O O O O O O Hf Hf O Hf Hf O O O Hf O O Hf O O O O O Hf O O O O O O Hf O O Hf O O O O Hf O O Be Gd O Gd O O O Be Gd Gd Gd O O O O Gd O", "tags": "0000001010011001100101110011100000010111111100110101001010111010101111111112112222111122112121221122222111122212112212111111212121221221221122221111111111111111111", "positions_angstrom": [[5.554, 1.892, 6.341], [6.562, 4.452, 5.833], [10.26, 9.547, 7.778], [0.335, 1.472, 8.897], [4.855, 10.169, 7.705], [3.696, 0.195, 5.365], [9.575, 5.771, 14.441], [0.95, 10.071, 5.451], [0.043, 8.787, 11.833], [6.982, 8.707, 7.806], [5.445, 3.518, 6.635], [5.991, 6.672, 12.765], [4.648, 1.051, 11.512], [2.313, 3.588, 6.269], [0.058, 5.784, 8.044], [3.44, 7.364, 9.843], [9.131, 3.184, 14.401], [0.138, 5.9, 6.429], [1.889, 1.726, 8.501], [8.67, 5.824, 15.84], [4.656, 7.613, 8.61], [1.978, 6.767, 9.411], [2.848, 6.591, 15.784], [8.21, 3.888, 9.716], [2.177, 0.62, 5.825], [10.296, 10.442, 9.107], [8.771, 4.533, 12.269], [2.058, 8.515, 12.923], [7.052, 0.466, 12.223], [8.821, 9.131, 5.748], [3.919, 3.954, 6.177], [5.776, 3.847, 8.225], [0.394, 7.495, 6.08], [2.238, 0.575, 7.433], [6.264, 9.827, 5.565], [5.775, 10.368, 11.356], [7.304, 8.705, 6.193], [3.079, 1.393, 11.319], [0.385, 6.388, 9.466], [1.409, 7.368, 15.72], [9.002, 10.064, 10.018], [6.309, 5.448, 10.329], [3.094, 8.729, 10.617], [9.797, 4.391, 13.554], [7.601, 5.665, 6.275], [6.919, 4.729, 9.029], [7.504, 10.336, 13.712], [5.383, 8.959, 11.995], [7.612, 5.646, 7.897], [4.0, 6.297, 10.96], [9.173, 5.46, 5.828], [10.325, 2.766, 11.247], [2.057, 3.175, 7.816], [10.387, 9.056, 6.236], [1.061, 9.803, 9.925], [5.102, 0.3, 6.221], [5.385, 5.734, 11.624], [5.566, 8.991, 8.571], [0.066, 5.171, 10.49], [1.677, 9.292, 11.414], [9.423, 4.034, 10.796], [7.103, 7.134, 5.738], [4.984, 4.352, 12.484], [1.957, 2.213, 5.402], [9.223, 8.64, 10.831], [1.336, 4.87, 5.919], [6.027, 9.889, 9.843], [8.014, 8.184, 11.737], [2.599, 2.77, 12.137], [9.786, 7.527, 9.781], [2.873, 1.71, 9.765], [6.7, 8.988, 14.03], [2.628, 0.81, 15.559], [1.29, 2.289, 15.234], [8.076, 7.546, 19.399], [1.087, 7.779, 21.565], [4.105, 7.66, 15.847], [6.491, 2.43, 17.396], [8.086, 6.413, 23.04], [9.837, 5.114, 22.669], [4.589, 2.53, 21.568], [4.589, 6.41, 23.037], [9.941, 6.31, 18.999], [8.136, 2.317, 19.41], [3.364, 4.058, 13.597], [8.031, 8.748, 17.638], [6.335, 10.362, 22.667], [6.34, 5.117, 22.668], [7.879, 5.031, 18.942], [6.318, 0.884, 18.92], [6.335, 8.89, 21.275], [2.095, 0.314, 11.971], [1.086, 2.528, 21.569], [1.07, 7.439, 19.585], [1.086, 9.219, 23.09], [8.085, 1.161, 23.044], [4.632, 8.761, 17.711], [9.784, 0.869, 18.918], [9.835, 10.364, 22.668], [2.838, 3.639, 21.283], [9.837, 3.64, 21.281], [8.084, 9.219, 23.087], [4.59, 3.97, 23.094], [1.101, 2.254, 19.345], [8.078, 10.269, 19.2], [4.613, 7.588, 19.477], [6.271, 7.505, 17.539], [4.583, 1.16, 23.04], [9.837, 8.89, 21.278], [2.837, 8.891, 21.278], [1.046, 10.014, 15.459], [8.086, 7.778, 21.562], [2.762, 6.228, 19.011], [9.998, 7.846, 17.769], [4.586, 7.778, 21.563], [2.838, 5.114, 22.67], [1.081, 5.071, 18.888], [1.088, 6.409, 23.038], [2.721, 7.812, 17.865], [6.273, 6.284, 19.07], [3.096, 5.855, 14.324], [3.89, 10.615, 14.352], [1.105, 8.95, 17.292], [2.827, 5.312, 16.867], [8.088, 3.971, 23.094], [4.569, 10.257, 19.176], [9.834, 6.361, 21.082], [4.654, 5.146, 18.774], [8.087, 2.527, 21.569], [4.572, 2.27, 19.364], [1.086, 3.968, 23.097], [2.829, 1.112, 21.083], [7.42, 4.686, 15.901], [2.837, 6.363, 21.083], [9.832, 1.112, 21.084], [2.867, 0.944, 18.971], [4.586, 9.218, 23.091], [6.334, 1.112, 21.083], [8.116, 3.519, 17.722], [2.902, 2.17, 17.284], [1.084, 1.159, 23.042], [6.338, 6.362, 21.08], [6.34, 3.641, 21.28], [2.835, 10.365, 22.668], [9.619, 5.114, 17.046], [8.358, 7.368, 16.016], [1.039, 3.146, 12.047], [6.796, 3.195, 14.105], [9.502, 10.22, 17.119], [4.59, 3.529, 17.302], [9.703, 2.321, 17.348], [3.038, 10.162, 17.186], [4.528, 3.273, 14.946], [6.705, 8.086, 12.578], [0.125, 8.256, 14.02], [4.179, 8.549, 13.725], [1.088, 3.542, 17.288], [9.115, 10.004, 13.912], [1.057, 10.282, 18.838], [0.878, 4.234, 13.189], [7.341, 1.184, 14.672], [9.768, 1.129, 15.286], [6.325, 10.004, 17.383]]}, "run_times": ["melt and quench of 2 cells with the learned potential PET-MAD, 64 runs (163 atoms): 2,070 to 7,181 s each on 4 vCPUs (AMD EPYC, Intel Xeon).", "r²SCAN relaxation in VASP, 127 runs (163 atoms): 736 to 7,932 s each on 16 vCPUs (AMD EPYC, Intel Xeon).", "HSE06 single point in VASP, 4 runs (163 atoms): 1,262 to 3,246 s each on 16 vCPUs (AMD EPYC)."]}